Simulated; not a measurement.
{"subject": "Diffusion of one Ti adatom at a close-packed step of Pd(100)", "series": ["Adatoms at a close-packed step of Pd(100), in which the adatom changes", "Ti adatoms at a close-packed step of metals' fcc (100) faces, in which the substrate's metal changes"], "substrate": "The cell has Pd₈₀ and one adatom, in 10.96 × 12.56 Å at 84°, and is 23.5 Å high. It was cut from the fcc crystal (a = 3.875 Å in PBEsol), with close-packed rows along x, and its lowest 40 atoms are held. The slab is the vicinal (9 1 1) face, whose straight steps have no kinks and lie only four or five rows apart. The clean slab was relaxed in each semilocal method, also from one random shake, which found nothing lower by over 0.02 eV. No other reconstruction was tried, whatever the real face does.", "method": {"PBEsol": "Plane-wave PAW in the DFT code, with a cutoff of 420 eV (the middle of a smooth one), 3 × 3 k-points centred on Γ, Gaussian smearing of 0.15 eV extrapolated to zero, and a dipole correction. Sites and saddles were run without spin, unless a test of each found a lower magnetic state. Each site and saddle is converged to 0.03 eV/Å on DFT's own forces, and each saddle's DFT curvature along its path is negative or nearly zero, unless a doubt says otherwise. Forces had an SCF tolerance of 1e-6 eV an atom, which is looser than the default. Each energy had the default, and the program's search for lower electronic states. In a magnetic slab that search keeps the order of the slab's moments.", "r²SCAN+rVV10": "Converged in the same way at its own lattice constant (+0.4%), with a cutoff of 450 eV. Its points began at PBEsol's, and it had no search of its own for other sites or paths.", "RPBE": "Converged in the same way at its own lattice constant (+2.7%), with a cutoff of 420 eV. PBEsol's points didn't give its barriers, so it had a search of its own, from those paths.", "search": "The learned potential PET-MAD-S v1.6.0 and then PET-OMAD-S v1.0.0, corrected to this case's 31 PBEsol points, proposed the structures. From 20 unlike places it found 4 sites and traced 6 paths between sites, and 1 exchange with one surface atom, of which DFT followed the lowest if it came within about 0.6 eV of the hops. Every energy here is DFT's, but which sites a saddle joins, and the stability of each point in other directions, rest on that corrected potential.", "left_out": "The energies have no zero-point or thermal part, and no spin–orbit coupling. The cell is neutral, and the surface has no defects but those named."}, "known_errors": ["Against 5 measured barriers along steps, r²SCAN+rVV10's median error is 35% (0.27 eV), and against 10 measured Ehrlich–Schwoebel barriers it is 0.15 eV (120% of their mean size), with 0.68 eV the worst. PBEsol's are 39% and 136%, and RPBE's 30% and 98%. Always guessing the median measured value would err by 18% and 0.05 eV (44%), so both miss our marks. It was noticed afterwards that one measured descent probably counts from a trap at the step's brink. Counted so, r²SCAN+rVV10's median error falls to 0.10 eV (85%), which still misses. Real steps have kinks, at which descent can be easier. On flat faces, mostly of metals, r²SCAN+rVV10's barriers have a median error of 26% against 87 measurements, which misses our mark of 20%.", "Against 26 measured adsorption energies of metal atoms, nearly all on metals, r²SCAN+rVV10's median error is 26% (0.53 eV; always guessing the measured median gives 15%), and it binds too strongly in 21. That misses our mark of 10%.", "A harder search from other starts, begun on another potential, was made for 7 random cases of this sort (1 slower one had not ended, and may do worse). It changed none of 27 barriers by over 0.03 eV, and 1 more had a value in only one of the searches. Rearranged structures are only met by chance, and it met one over 0.1 eV below the usual search's lowest in none of those cases.", "In 4 random cases at steps, one more layer with a finer k-mesh and more vacuum changed barriers by a mean of 0.02 eV (4% of their mean size) and at most 0.05 eV, and adsorption energies by a mean of 0.01 eV (1% or less of their mean size) and at most 0.01 eV. It changed one case's Ehrlich–Schwoebel barriers by more, from +0.09 to -0.06 eV by a hop, and from -0.07 to -0.16 by exchange. Wider terraces weren't tried. "], "meanings": "An adsorption energy is from the clean slab and the free atom, and is negative where the atom binds. The terrace's hop runs along the step, between the first and second rows behind the edge's own. A barrier for descending counts from the lowest site at the brink, or from the terrace's if the brink has none. An Ehrlich–Schwoebel barrier is the descent's saddle less that of the terrace's hop. In an exchange the adatom takes the place of an atom of the edge, and pushes it out to the step's foot. Exchange on the terrace and along the foot isn't covered, though on some (100) faces it is the terrace's easier move.", "doubts": ["Some of these results are doubtful; see the notes after them."], "energies_eV": {"barrier for hopping on the terrace": {"PBEsol": 1.249, "r²SCAN+rVV10": 1.303, "RPBE": 1.238}, "barrier for hopping along the step's foot": {"PBEsol": 0.815, "r²SCAN+rVV10": 0.81, "RPBE": 0.747}, "barrier for descending by a hop": {"PBEsol": 1.764, "r²SCAN+rVV10": 1.894, "RPBE": 1.793}, "Ehrlich–Schwoebel barrier, by a hop": {"PBEsol": 0.649, "r²SCAN+rVV10": 0.747, "RPBE": 0.634}, "barrier for descending by exchange": {"PBEsol": 0.113, "r²SCAN+rVV10": 0.065, "RPBE": 0.026}, "Ehrlich–Schwoebel barrier, by exchange": {"PBEsol": -1.002, "r²SCAN+rVV10": -1.083, "RPBE": -1.133}, "energy at the step's foot, from the terrace": {"PBEsol": -0.473, "r²SCAN+rVV10": -0.423, "RPBE": -0.375}, "adsorption energy at the step's foot": {"PBEsol": -8.006, "r²SCAN+rVV10": -7.001, "RPBE": -6.665}, "adsorption energy in the rearranged structure": {"PBEsol": -8.209}}, "agreement_between_methods": ["The barrier for hopping along the step's foot spans 0.068 eV among these 3 methods, or 9% of their mean size.", "The adsorption energy at the step's foot spans 1.341 eV among these 3 methods, or 19% of their mean size.", "Of descent by a hop and descent by exchange, descent by exchange is lower in PBEsol, r²SCAN+rVV10 and RPBE.", "They agree on the sign of each energy that more than one of them gives."], "rates_per_second": {"about": "At 25, 100, 250 and 400 °C, for crossing one copy of that saddle from the site that its barrier counts from, by transition-state theory with no tunnelling or recrossing. Every method takes PBEsol's prefactors, which treat the adatom alone, on a held slab, as a quantum harmonic oscillator. The prefactors haven't been checked against measurements, and an error of 0.1 eV in a barrier changes a rate 49-fold at 25 °C and 5.6-fold at 400 °C.", "hopping on the terrace": {"prefactor": "3.7e12, 3.7e12, 3.7e12, 3.7e12 (from vibrations of 6.2, 6.2 and 6.2 THz at the site, and 7.7 and 8.3 THz across the saddle)", "PBEsol": "2.8e-9, 5.0e-5, 3.4e0, 1.7e3", "r²SCAN+rVV10": "3.5e-10, 9.3e-6, 1.0e0, 6.5e2", "RPBE": "4.4e-9, 7.0e-5, 4.4e0, 2.0e3", "fastest_over_slowest": "13, 7.5, 4.2, 3.1"}, "hopping along the step's foot": {"prefactor": "5.8e12, 5.8e12, 5.7e12, 5.7e12 (from vibrations of 5.0, 5.4 and 7.1 THz at the site, and 4.0 and 8.3 THz across the saddle)", "PBEsol": "9.7e-2, 5.7e1, 8.1e4, 4.5e6", "r²SCAN+rVV10": "1.2e-1, 6.6e1, 9.0e4, 4.9e6", "RPBE": "1.4e0, 4.7e2, 3.6e5, 1.5e7", "fastest_over_slowest": "14, 8.3, 4.5, 3.2"}, "descending by a hop": {"prefactor": "3.8e12, 3.8e12, 3.8e12, 3.8e12 (from vibrations of 5.9, 6.5 and 6.7 THz at the site, and 8.1 and 8.3 THz across the saddle)", "PBEsol": "5.7e-18, 5.7e-12, 3.9e-5, 2.4e-1", "r²SCAN+rVV10": "3.6e-20, 1.0e-13, 2.2e-6, 2.5e-2", "RPBE": "1.9e-18, 2.3e-12, 2.0e-5, 1.4e-1", "fastest_over_slowest": "1.6e2, 57, 18, 9.4"}, "descending by exchange": {"prefactor": "3.7e12, 3.7e12, 3.7e12, 3.7e12 (assumed to be that for hopping on the terrace, so these rates may be tenfold off or more)", "note": "The barrier is under 3 kT from 25 °C in r²SCAN+rVV10 and RPBE, and from 250 °C in PBEsol. The motion is then no longer by separate hops, and the rate is only a scale.", "PBEsol": "4.5e10, 1.1e11, 3.0e11, 5.3e11", "r²SCAN+rVV10": "2.9e11, 4.9e11, 8.8e11, 1.2e12", "RPBE": "1.3e12, 1.6e12, 2.1e12, 2.4e12", "fastest_over_slowest": "30, 15, 6.9, 4.5"}}, "sites_and_saddles_in_PBEsol": {"terrace site": {"nearest_neighbours_A": "4 Pd at 2.32", "distance_beyond_the_edge's_row_A": -4.04, "height_over_the_edge's_row_A": 1.24, "most_displaced_atom_of_the_slab": "Pd, by 0.17 Å", "adatom's_Bader_charge_e": 1.29, "adatom's_Hirshfeld_moment_muB": 0.0, "change_in_the_work_function_eV": -0.48, "atoms_around_the_adatom_A": "Ti 0.00 0.00 0.00; Pd -1.46 -1.28 -1.27; Pd -1.45 1.60 -0.85; Pd 1.47 -1.28 -1.26; Pd 1.46 1.59 -0.85; Pd 0.01 0.44 -2.95; Pd -2.72 0.46 -3.02; Pd 0.01 -2.24 -3.43; Pd 2.74 0.45 -3.02; Pd 0.01 3.17 -2.64"}, "saddle on the terrace": {"energy_over_the_terrace_site_eV": 1.249, "nearest_neighbours_A": "2 Pd at 2.15", "distance_beyond_the_edge's_row_A": -4.02, "height_over_the_edge's_row_A": 1.48, "most_displaced_atom_of_the_slab": "Pd, by 0.26 Å", "adatom's_Bader_charge_e": 1.22, "adatom's_Hirshfeld_moment_muB": 0.0, "change_in_the_work_function_eV": -0.62, "adatom's_rough_share_of_the_motion_along_the_path": 0.92, "atoms_around_the_adatom_A": "Ti 0.00 0.00 0.00; Pd 0.00 1.80 -1.18; Pd 0.00 -1.36 -1.67; Pd 2.71 1.52 -1.12; Pd -2.71 -1.15 -1.51; Pd -2.71 1.54 -1.12; Pd 2.72 -1.17 -1.51; Pd -1.35 0.48 -3.23; Pd 1.36 0.47 -3.23"}, "site at the brink": {"energy_over_the_terrace_site_eV": 0.134, "nearest_neighbours_A": "4 Pd at 2.30, 1 Pd at 2.74", "distance_beyond_the_edge's_row_A": -1.3, "height_over_the_edge's_row_A": 1.04, "most_displaced_atom_of_the_slab": "Pd, by 0.26 Å", "adatom's_Bader_charge_e": 1.27, "adatom's_Hirshfeld_moment_muB": 0.0, "change_in_the_work_function_eV": -0.41, "atoms_around_the_adatom_A": "Ti 0.00 0.00 0.00; Pd -1.49 -1.37 -1.09; Pd -1.47 1.63 -0.68; Pd 1.49 1.62 -0.68; Pd 1.51 -1.36 -1.09; Pd 0.01 0.42 -2.71; Pd -2.71 0.44 -2.83; Pd 0.01 -2.27 -3.23; Pd 2.73 0.44 -2.83; Pd 0.01 3.21 -2.34"}, "saddle of the descent by a hop": {"energy_over_the_terrace_site_eV": 1.898, "nearest_neighbours_A": "2 Pd at 2.13", "distance_beyond_the_edge's_row_A": 0.44, "height_over_the_edge's_row_A": 1.37, "most_displaced_atom_of_the_slab": "Pd, by 0.23 Å", "adatom's_Bader_charge_e": 1.14, "adatom's_Hirshfeld_moment_muB": 0.0, "change_in_the_work_function_eV": -0.83, "adatom's_rough_share_of_the_motion_along_the_path": 0.86, "atoms_around_the_adatom_A": "Ti 0.00 0.00 0.00; Pd 1.60 -0.24 -1.40; Pd -1.60 -0.24 -1.40; Pd 0.00 1.54 -2.75; Pd 0.00 -1.19 -3.38; Pd -1.37 -2.90 -1.74; Pd 1.37 -2.90 -1.74"}, "saddle of the descent by exchange": {"energy_over_the_terrace_site_eV": 0.248, "nearest_neighbours_A": "2 Pd at 2.25, 1 Pd at 2.35, 1 Pd at 2.46, 1 Pd at 2.49", "distance_beyond_the_edge's_row_A": -1.11, "height_over_the_edge's_row_A": 0.7, "most_displaced_atom_of_the_slab": "Pd, by 0.87 Å", "adatom's_Bader_charge_e": 1.31, "adatom's_Hirshfeld_moment_muB": 0.0, "change_in_the_work_function_eV": -0.25, "adatom's_rough_share_of_the_motion_along_the_path": 0.42, "atoms_around_the_adatom_A": "Ti 0.00 0.00 0.00; Pd -1.11 1.96 -0.10; Pd -1.16 -1.78 -0.76; Pd 1.89 1.33 -0.38; Pd 1.79 -1.49 -0.77; Pd 0.39 0.21 -2.45; Pd -2.25 0.21 -2.41; Pd 0.42 2.94 -2.05; Pd 0.38 -2.51 -2.92; Pd -3.70 1.26 -0.48; Pd 3.14 0.21 -2.54; Pd -3.79 -1.44 -0.86"}, "site at the step's foot": {"energy_over_the_terrace_site_eV": -0.473, "nearest_neighbours_A": "1 Pd at 2.35, 1 Pd at 2.36, 2 Pd at 2.42, 1 Pd at 2.64", "distance_beyond_the_edge's_row_A": 2.74, "height_over_the_edge's_row_A": -0.39, "most_displaced_atom_of_the_slab": "Pd, by 0.15 Å", "adatom's_Bader_charge_e": 1.35, "adatom's_Hirshfeld_moment_muB": 0.0, "change_in_the_work_function_eV": -0.3, "atoms_around_the_adatom_A": "Ti 0.00 0.00 0.00; Pd -1.45 -1.02 -1.55; Pd 1.45 -1.02 -1.55; Pd -1.39 1.67 -1.06; Pd 1.39 1.67 -1.06; Pd 0.00 -2.64 0.04; Pd 0.00 0.59 -3.27; Pd -2.76 -2.79 0.01; Pd 2.76 -2.79 0.01"}, "saddle along the step's foot": {"energy_over_the_terrace_site_eV": 0.342, "nearest_neighbours_A": "1 Pd at 2.20, 1 Pd at 2.46, 1 Pd at 2.47, 1 Pd at 2.51", "distance_beyond_the_edge's_row_A": 2.19, "height_over_the_edge's_row_A": 0.0, "most_displaced_atom_of_the_slab": "Pd, by 0.32 Å", "adatom's_Bader_charge_e": 1.32, "adatom's_Hirshfeld_moment_muB": 0.0, "change_in_the_work_function_eV": -0.31, "adatom's_rough_share_of_the_motion_along_the_path": 0.81, "atoms_around_the_adatom_A": "Ti 0.00 0.00 0.00; Pd -0.02 -0.48 -2.15; Pd 1.36 -2.03 -0.23; Pd -1.39 -2.03 -0.23; Pd -0.01 2.14 -1.31; Pd 2.72 -0.35 -1.80; Pd -2.75 -0.36 -1.81; Pd 2.72 2.30 -1.46; Pd -2.75 2.29 -1.46; Pd -0.01 -3.18 -2.36; Pd 1.38 1.22 -3.61; Pd -1.41 1.22 -3.61"}, "rearranged structure": {"energy_over_the_terrace_site_eV": -0.676, "nearest_neighbours_A": "1 Pd at 2.38, 1 Pd at 2.55, 1 Pd at 2.59, 2 Pd at 2.61, 2 Pd at 2.62, 1 Pd at 2.82, 1 Pd at 2.83", "distance_beyond_the_edge's_row_A": 4.17, "height_over_the_edge's_row_A": -1.95, "most_displaced_atom_of_the_slab": "Pd, by 2.27 Å, with its neighbours 1 Ti at 2.38, 1 Pd at 2.61, 1 Pd at 2.62 Å", "adatom's_Bader_charge_e": 1.46, "adatom's_Hirshfeld_moment_muB": 0.0, "change_in_the_work_function_eV": -0.17, "atoms_around_the_adatom_A": "Ti 0.00 0.00 0.00; Pd -1.13 0.88 1.90; Pd 0.00 -2.55 -0.15; Pd -1.36 1.60 -1.51; Pd -1.37 -1.06 -1.95; Pd 1.35 1.62 -1.54; Pd 1.36 -1.06 -1.97; Pd 2.62 0.02 0.17; Pd 0.06 2.77 0.54; Pd -2.83 -0.03 0.13; Pd -0.01 0.58 -3.69; Pd 2.73 -2.65 -0.21; Pd -2.75 -2.66 -0.22; Pd -2.74 2.69 0.58; Pd 2.76 2.72 0.54"}}, "clean_surface": {"work_function_eV": {"PBEsol": 5.15, "r²SCAN+rVV10": 5.07, "RPBE": 4.82}, "largest_Hirshfeld_moment_of_an_atom_muB": {"PBEsol": 0.0, "r²SCAN+rVV10": 0.48, "RPBE": 0.33}}, "free_atom": {"moment_muB": {"PBEsol": 4.0, "r²SCAN+rVV10": 4.0, "RPBE": 3.7}, "note": "Each is that method's lowest state, while the real atom has 2 unpaired electrons (by ASE's table)."}, "notes_on_the_results": {"doubts": ["The search met a structure in which the atom has gone beneath the surface, or displaced or reacted with its atoms, and which is 0.20 eV lower in PBEsol and 0.28 eV lower in RPBE. So any barriers are those of a metastable adatom, and the barrier to that structure, which wasn't calculated, may be lower.", "For the site at the brink and saddle of the descent by exchange, the program warned in r²SCAN+rVV10 that it couldn't confirm the electronic state as the lowest.", "For the saddle on the terrace, saddle of the descent by a hop and saddle along the step's foot, the program warned in RPBE that it couldn't confirm the electronic state as the lowest.", "The clean slab is magnetic in r²SCAN+rVV10 (up to 0.48 μB on an atom) and RPBE (up to 0.33 μB on an atom), but not in PBEsol. That magnetism may be an error of the functional, which its values then carry."]}, "run_times": ["r²SCAN+rVV10 relaxation of a bulk metal in the DFT code (1 atoms): 9 s on 8 vCPUs (AMD EPYC).", "r²SCAN+rVV10 relaxation of a clean slab (80 atoms): 90 s on one H100.", "PBEsol relaxation of a bulk metal in the DFT code (1 atoms): 7 s on 8 vCPUs (AMD EPYC).", "PBEsol relaxation of a clean slab, 2 runs (80 atoms): 15 to 28 s each on one H100.", "search for sites and paths on the learned potential PET-MAD-S v1.6.0 (81 atoms): 416 s on 8 vCPUs (AMD EPYC).", "PBEsol single points that steer the search in the DFT code, 5 runs (81 atoms): 16 to 24 s each on one H100.", "search for sites and paths on the learned potential PET-OMAD-S v1.0.0, corrected to the DFT points so far, 6 runs (81 atoms): 111 to 578 s each on 8 vCPUs (AMD EPYC, Intel Xeon).", "PBEsol points that settle a minimum, and its search for lower states, in the DFT code, 4 runs (81 atoms): 35 to 51 s each on one H100.", "PBEsol points that settle a saddle, and its search for lower states, in the DFT code, 4 runs (81 atoms): 34 to 40 s each on one H100.", "PBEsol single point of a clean slab, with the search for lower states, in the DFT code (80 atoms): 31 s on one H100.", "PBEsol states of a free atom in the DFT code (1 atoms): 24 s on 8 vCPUs (AMD EPYC).", "PBEsol single points for the adatom's vibrations in the DFT code, 6 runs (81 atoms): 22 to 37 s each on one H100.", "r²SCAN+rVV10 single point of a clean slab, with the search for lower states, in the DFT code (80 atoms): 29 s on one H100.", "r²SCAN+rVV10 states of a free atom in the DFT code (1 atoms): 146 s on 8 vCPUs (AMD EPYC).", "r²SCAN+rVV10 points that settle a minimum, and its search for lower states, in the DFT code, 3 runs (81 atoms): 47 to 57 s each on one H100.", "r²SCAN+rVV10 points that settle a saddle, and its search for lower states, in the DFT code, 4 runs (81 atoms): 55 to 69 s each on one H100.", "RPBE relaxation of a bulk metal in the DFT code (1 atoms): 12 s on 8 vCPUs (AMD EPYC).", "RPBE relaxation of a clean slab, 2 runs (80 atoms): 16 to 27 s each on one H100.", "RPBE single point of a clean slab, with the search for lower states, in the DFT code (80 atoms): 23 s on one H100.", "RPBE states of a free atom in the DFT code (1 atoms): 65 s on 8 vCPUs (AMD EPYC).", "RPBE points that settle a minimum, and its search for lower states, in the DFT code, 4 runs (81 atoms): 44 to 78 s each on one H100.", "RPBE points that settle a saddle, and its search for lower states, in the DFT code, 5 runs (81 atoms): 45 to 70 s each on one H100.", "RPBE single points that steer the search in the DFT code (81 atoms): 29 s on one H100."]}